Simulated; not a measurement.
{"formula": "BaTeO3", "space_group": "P2_1/m", "property": "surface energy and band edges", "of": {"face": "(0 1 0)", "termination": "O, with BaTeO at 1.41 Å beneath it as cut"}, "method": {"name": "r²SCAN on a slab, with HSE06 for the band edges that are marked so", "program": "dft", "known_error": "In our tests on ten faces, ionisation energies were on average 0.4 eV off in HSE06 and 0.8 in r²SCAN, and up to 1.1 and 1.7 too low (MgO), and seven faces' affinities 0.3 and 0.4 eV off on average, and up to 0.9 and 1.2; the surface energy is untested."}, "notes": ["The cut parts a slightly buckled plane of atoms, and a face that ends in the whole plane can have very different values.", "The cut breaks 19.0 Ba–O (2.76 to 3.28 Å) bonds per nm², for the two new faces together.", "The slab is bare and stoichiometric. A learned potential (PET-OMat) chose its cut and starting positions, from which r²SCAN relaxed it, with its middle held. A reconstruction may have been missed.", "The values leave out spin–orbit coupling.", "The remaining notes are on the crystal's structure and ground state.", "The gap in r²SCAN is typically 20 to 30% too narrow, by our tests."], "caution": "Some of these results are doubtful; see the notes after them.", "structure": {"cell": {"a": 4.638, "b": 5.937, "c": 7.102, "beta": 106.33}, "sites": [["Ba", "2e", 0.1608, 0.25, 0.3107], ["Te", "2e", 0.4292, 0.25, 0.8505], ["O", "2e", 0.8453, 0.25, 0.8872], ["O", "4f", 0.3223, 0.0123, 0.672]], "relaxed_in": "r²SCAN", "starting_structure": "a measured one from the Crystallography Open Database", "slab": {"atoms": 40, "thickness_A": 23.7, "surface_cell": {"a": 4.64, "b": 7.1, "gamma": 73.7}}}, "values": {"surface_energy_J_per_m2": 0.46, "ionisation_energy_eV": 6.01, "electron_affinity_eV": 2.85, "ionisation_energy_hse06_eV": 6.51, "electron_affinity_hse06_eV": 2.61, "gap_at_face_eV": 3.15, "tensile_surface_stress_averaged_over_directions_N_per_m": -0.5, "outer_atoms_move_out_from_slab_middle_A": {"O": -0.33}}, "ground_state": {"method": "r²SCAN", "program": "dft", "energy_above_hull_meV_per_atom": 0, "magnetic_order": "none"}, "notes_on_the_results": {"notes": ["Relaxing moves O atoms by up to 1.4 Å, so the values are of a face that has rearranged, and may no longer end as it was cut."]}, "run_times": {"this_property": ["The learned potential PET-OMat, first guess at the structure, which DFT may not use (10 atoms): 9 s on 4 vCPUs (AMD EPYC).", "The learned potential PET-OMat, screening and relaxations of candidate slabs, 3 runs (at most 128 atoms): from 47 s (1 face) to 5.0 min (15 faces) on 16 vCPUs, summing to 6.6 min.", "r²SCAN relaxation in a fixed cell, 2 runs (cell with vacuum): 41 s (20 atoms, 12 k-points, 5 steps) and 63 s (30 atoms, 8 k-points, 7 steps) on 4 vCPUs (Intel Xeon).", "r²SCAN relaxation in a fixed cell, 3 runs (cell with vacuum): from 12 s (30 atoms, 12 k-points, 4 steps) to 33 s (50 atoms, 8 k-points, 8 steps) on 16 vCPUs (AMD EPYC), summing to 72 s.", "r²SCAN relaxation in a fixed cell (30 atoms, 12 k-points, cell with vacuum, 7 steps): 4 s on one H100 GPU.", "r²SCAN single point, 8 runs: from 5 s (10 atoms, 75 k-points) to 65 s (30 atoms, 6 k-points, cell with vacuum) on 4 vCPUs, summing to 3.9 min.", "r²SCAN single point, 4 runs (cell with vacuum): from 10 s (30 atoms, 15 k-points) to 25 s (50 atoms, 15 k-points) on 16 vCPUs (AMD EPYC), summing to 69 s.", "r²SCAN single point with band energies, 3 runs (cell with vacuum): from 25 s (30 atoms, 20 k-points, bands at 28 k-points) to 41 s (50 atoms, 15 k-points, bands at 22 k-points) on 16 vCPUs (AMD EPYC), summing to 91 s.", "r²SCAN single point with band energies, 2 runs (10 atoms, bands at 1 k-point): 9 s (36 k-points) and 10 s (40 k-points) on 4 vCPUs (AMD EPYC).", "HSE06 single point with band energies (10 atoms, 36 k-points, bands at 4 k-points): 8 s on 16 vCPUs (AMD EPYC 9R45).", "HSE06 single point, 3 runs (cell with vacuum): from 2.1 min (20 atoms, 9 k-points) to 6.0 min (30 atoms, 6 k-points) on 16 vCPUs (AMD EPYC), summing to 12 min.", "Together these used 6.4 vCPU-hours and 4 s of an H100.", "These runs were for 3 cuts of its faces together."]}}